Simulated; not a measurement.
{"formula": "MnNb2O6", "space_group": "C2/m", "property": "magnetic ground state among collinear orders", "method": {"name": "r²SCAN+U (U = 1.7 eV on Mn)", "program": "dft", "known_error": "On oxides and halides with a U in our tests, it told rightly whether a magnet has a net moment or is an antiferromagnet in 158 of 184, missed measured ordered moments by 0.3 μB on average, and gave an order to 10 of 11 that really have none. Its competing phases and elements may have used any of our builds. Put on one zero, their energies agreed within 0.13 meV per atom in nine of ten, but about one magnetic run in fifty ended in another state."}, "notes": ["The moments are spins alone, and a site's is that within a sphere whose radius is about 0.4 of its atom's shortest bond.", "In our tests on oxides of divalent Mn or Ni, the gap in r²SCAN with a U was mostly too narrow, by up to 1.8 eV."], "caution": "Some of these results are doubtful; see the notes after them.", "structure": {"cell": {"a": 9.902, "b": 3.768, "c": 6.8, "beta": 115.3}, "sites": [["Mn", "2a", 0, 0, 0], ["Nb", "4i", 0.1819, 0, 0.6422], ["O", "4i", 0.017, 0, 0.7036], ["O", "4i", 0.3027, 0, 0.4322], ["O", "4i", 0.3452, 0, 0.8992]], "relaxed_in": "r²SCAN+U (U = 1.7 eV on Mn)", "starting_structure": "a calculated one from the Open Quantum Materials Database"}, "values": {"magnetic_order": "antiferromagnetic", "kind_of_order_is_decided_in_this_method": true, "net_moment_μB_per_formula_unit": 0.0, "site_moments_μB": {"Mn": [4.19, -4.19]}, "list_of_orders": [{"order": "the ground state's order (spins opposed in none of the Mn–Mn pairs at 3.77 Å, all at 5.30 Å, none at 6.75 Å and all at 6.80 Å)", "energy_meV_per_magnetic_atom": -2.1}, {"order": "spins opposed in none of the Mn–Mn pairs at 3.77 Å, all at 5.30 Å, all at 6.75 Å and none at 6.80 Å", "energy_meV_per_magnetic_atom": -1.2}, {"order": "spins opposed in none of the Mn–Mn pairs at 3.77 Å, none at 5.30 Å, all at 6.75 Å and all at 6.80 Å", "energy_meV_per_magnetic_atom": -0.8}, {"order": "parallel spins", "energy_meV_per_magnetic_atom": 0}, {"order": "spins opposed in all of the Mn–Mn pairs at 3.77 Å, half at 5.30 Å, half at 6.75 Å and all at 6.80 Å", "energy_meV_per_magnetic_atom": 0.2}]}, "ground_state": {"method": "r²SCAN+U", "program": "dft", "energy_above_hull_meV_per_atom": 44}, "notes_on_the_results": {"notes": ["By their coarse meshes of k-points, the list's energies can be several meV off.", "The crystal lies 44 meV per atom above another structure of this formula, a measured one (COD 8103682) in space group Pbcn.", "Spins are parallel out to 3.77 Å, and opposed in all of the Mn–Mn pairs at 5.30 Å and in none at 6.75 Å.", "This is the lowest state found from six collinear starts. The list's distances and energies, per Mn, are from rougher runs with fewer k-points, on the structure relaxed from parallel spins. With the full k-points, and relaxed only where that promised a gain, this state lies 2.1 meV per Mn below parallel spins. Relaxing this order promised next to no gain, so its structure is the one to which the parallel start relaxed. The list leaves out further states, from +0.9 up."]}}